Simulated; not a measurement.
{"formula": "FePO4·H2O", "space_group": "C2/c", "property": "phonon spectrum", "method": {"name": "harmonic phonons by finite displacements in r²SCAN+U", "program": "The DFT code for the forces and phonopy 4.13 for the dynamical matrices, with our own scripts for the force constants, their interpolation and the sums", "known_error": "In our tests of r²SCAN on magnetic insulators, mostly with a U, the highest optical frequency at Γ, without any longitudinal shift, was typically 1% from the measured one and at worst 35% (17 crystals), and the entropy, which lacks the spins' part, up to 22% too low (4). Those tests had phonopy's usual interpolation, and not this one, which hasn't been tested against measurement. It's least sure for the softest sound waves, which it can make too stiff or too soft, and so for the displacements, above all in layers, chains or molecules."}, "notes": ["The force constants are from frozen waves at 6 distinct wavevectors, on a superlattice that is at least 10 Å across. One further wave was calculated apart, and the interpolation doesn't use it.", "The LO–TO splitting is from Born charges and ε∞ found by perturbation theory with PBEsol+U, on the crystal as relaxed in PBEsol+U, with a U of 3.5 eV on Fe, so the longitudinal modes and the highest frequency are less sure than the rest.", "The optical frequencies at Γ are without the shift of the longitudinal modes.", "The sums over the modes are given whether or not the crystal survives to each temperature, and leave out anharmonicity, thermal expansion and the spins' part.", "An instability between the calculated wavevectors could be missed, as could a weak one to a uniform strain.", "The Debye temperature is that of a Debye spectrum with the same mean frequency, and can lie far from the usual one, which rests on the sound waves.", "Wavevectors q are in the reciprocal axes of the conventional cell. After ≡ comes the shortest equivalent one.", "The remaining notes are on the crystal's structure and ground state.", "In our tests on oxides, the gap in r²SCAN with a U missed measured ones by 0.5 eV on average, and was about as often too wide as too narrow.", "r²SCAN+U can choose the wrong magnetic order, or give one to a crystal that really has none."], "values": {"has_imaginary_modes": false, "highest_frequency_cm-1": 2978, "optical_frequencies_at_gamma_cm-1": [92, 126, 129, 141, 164, 174, 194, 218, 238, 261, 275, 277, 286, 290, 300, 303, 331, 343, 349, 354, 378, 389, 393, 484, 523, 567, 574, 575, 586, 587, 589, 827, 829, 960, 961, 964, 989, 1029, 1032, 1036, 1076, 1077, 1090, 1108, 1140, 1573, 1586, 2858, 2869, 2902, 2918], "highest_longitudinal_frequency_at_gamma_cm-1": 2974, "frequencies_at_zone_boundary_cm-1": {"q = (0, 0, 1/2)": [68, 68, 109, 109, 129, 129, 146, 146, 176, 176, 238, 238, 254, 254, 260, 260, 317, 317, 327, 327, 344, 344, 390, 390, 396, 396, 507, 507, 565, 565, 584, 584, 592, 592, 834, 834, 962, 962, 988, 988, 1026, 1026, 1071, 1071, 1095, 1095, 1152, 1152, 1580, 1580, 2869, 2869, 2910, 2910], "q = (1/2, 1/2, 1/2)": [70, 84, 109, 126, 141, 144, 167, 192, 203, 208, 219, 246, 248, 266, 274, 289, 305, 315, 316, 338, 352, 356, 356, 373, 382, 397, 486, 490, 553, 568, 593, 603, 619, 624, 814, 822, 964, 967, 980, 990, 1025, 1033, 1061, 1080, 1081, 1109, 1122, 1164, 1585, 1585, 2880, 2886, 2902, 2963], "q = (1/2, 1/2, 0)": [84, 100, 117, 134, 137, 151, 165, 177, 199, 211, 222, 239, 252, 266, 270, 281, 306, 319, 335, 340, 342, 353, 365, 369, 380, 385, 482, 498, 558, 569, 586, 605, 622, 623, 816, 818, 964, 969, 980, 1000, 1020, 1028, 1070, 1094, 1095, 1102, 1112, 1150, 1577, 1592, 2883, 2887, 2904, 2953], "q = (1, 0, 0) ≡ (0, 1, 0)": [95, 111, 134, 138, 165, 174, 175, 189, 202, 230, 230, 233, 261, 268, 271, 285, 289, 306, 317, 327, 328, 346, 364, 366, 378, 409, 524, 542, 558, 570, 572, 578, 583, 608, 822, 826, 965, 966, 968, 975, 1041, 1058, 1061, 1061, 1097, 1120, 1120, 1131, 1581, 1602, 2864, 2864, 2913, 2967], "q = (1, 0, 1/2) ≡ (0, 1, 1/2)": [125, 125, 145, 145, 154, 154, 194, 194, 201, 201, 240, 240, 255, 255, 283, 283, 304, 304, 311, 311, 348, 348, 357, 357, 380, 380, 532, 532, 574, 574, 582, 582, 587, 587, 824, 824, 970, 970, 976, 976, 1039, 1039, 1055, 1055, 1106, 1106, 1135, 1135, 1592, 1592, 2863, 2863, 2940, 2940]}, "dispersion_cm-1": {"(ζ, 0, 0)": {"ζ = 0": [0, 0, 0, 92, 126, 129, 141, 174, 186, 194, 219, 238, 261, 277, 286, 287, 298, 300, 303, 332, 343, 349, 378, 389, 393, 407, 484, 523, 568, 574, 575, 586, 587, 627, 827, 831, 961, 964, 989, 1016, 1029, 1032, 1076, 1077, 1087, 1108, 1116, 1140, 1573, 1586, 2869, 2902, 2918, 2940], "ζ = 1/2*": [97, 102, 130, 140, 151, 161, 165, 180, 184, 210, 218, 225, 253, 265, 265, 277, 304, 308, 337, 339, 357, 360, 365, 377, 381, 388, 478, 497, 555, 569, 582, 605, 617, 625, 816, 817, 967, 971, 985, 994, 1024, 1036, 1081, 1089, 1093, 1112, 1117, 1124, 1577, 1592, 2885, 2888, 2927, 2931], "ζ = 1": [95, 111, 134, 138, 165, 174, 175, 189, 202, 230, 230, 233, 261, 268, 271, 285, 289, 306, 317, 327, 328, 346, 364, 366, 378, 409, 524, 542, 558, 570, 572, 578, 583, 608, 822, 826, 965, 966, 968, 975, 1041, 1058, 1061, 1061, 1097, 1120, 1120, 1131, 1581, 1602, 2864, 2864, 2913, 2967]}, "(0, ζ, 0)": {"ζ = 0": [0, 0, 0, 92, 126, 130, 141, 164, 174, 198, 218, 238, 261, 275, 286, 290, 300, 303, 310, 331, 343, 354, 378, 389, 392, 396, 484, 553, 567, 574, 575, 587, 588, 589, 827, 829, 960, 964, 989, 992, 1029, 1036, 1071, 1077, 1090, 1108, 1110, 1140, 1573, 1587, 2858, 2869, 2902, 2971], "ζ = 1/2*": [69, 83, 121, 130, 142, 152, 167, 176, 185, 205, 212, 233, 262, 274, 277, 280, 301, 308, 311, 326, 333, 359, 363, 379, 385, 405, 505, 544, 554, 566, 575, 587, 590, 600, 826, 827, 964, 967, 980, 983, 1036, 1048, 1067, 1067, 1097, 1104, 1123, 1129, 1577, 1594, 2862, 2868, 2907, 2969], "ζ = 1": [95, 111, 134, 138, 165, 174, 175, 189, 202, 230, 230, 233, 261, 268, 271, 285, 289, 306, 317, 327, 328, 346, 364, 366, 378, 409, 524, 542, 558, 570, 572, 578, 583, 608, 822, 826, 965, 966, 968, 975, 1041, 1058, 1061, 1061, 1097, 1120, 1120, 1131, 1581, 1602, 2864, 2864, 2913, 2967]}, "(0, 0, ζ)": {"ζ = 0": [0, 0, 0, 92, 127, 129, 141, 174, 177, 194, 226, 238, 261, 277, 277, 286, 300, 303, 312, 331, 343, 349, 378, 389, 393, 411, 484, 523, 574, 575, 577, 586, 587, 589, 827, 838, 961, 964, 976, 989, 1029, 1032, 1073, 1076, 1077, 1108, 1140, 1146, 1573, 1586, 2869, 2871, 2902, 2918], "ζ = 1/4*": [41, 49, 72, 103, 122, 126, 150, 161, 181, 185, 229, 243, 251, 266, 269, 273, 306, 311, 319, 336, 341, 347, 383, 389, 392, 407, 491, 520, 567, 570, 582, 585, 589, 593, 829, 837, 961, 963, 981, 990, 1027, 1029, 1071, 1072, 1085, 1104, 1145, 1150, 1575, 1585, 2869, 2870, 2904, 2916], "ζ = 1/2": [68, 68, 109, 109, 129, 129, 146, 146, 176, 176, 238, 238, 254, 254, 260, 260, 317, 317, 327, 327, 344, 344, 390, 390, 396, 396, 507, 507, 565, 565, 584, 584, 592, 592, 834, 834, 962, 962, 988, 988, 1026, 1026, 1071, 1071, 1095, 1095, 1152, 1152, 1580, 1580, 2869, 2869, 2910, 2910]}}, "density_of_states": {"bin_width_cm-1": 200, "percent_of_modes": [17, 31, 12, 3, 11, 15, 0, 4, 0, 0, 0, 0, 0, 0, 7]}, "mean_frequency_cm-1": 741, "mean_frequency_by_element_cm-1": {"Fe": 248, "H": 1638, "P": 636, "O": 502}, "debye_temperature_of_the_mean_frequency_K": 1421, "widest_gap_cm-1": 1256, "branch_groups": [{"branches": 26, "range_cm-1": [0, 440], "kinetic_energy_percent": {"O": 68, "Fe": 21}}, {"branches": 8, "range_cm-1": [471, 635], "kinetic_energy_percent": {"O": 74, "P": 20}}, {"branches": 2, "range_cm-1": [814, 845], "kinetic_energy_percent": {"H": 84, "O": 15}}, {"branches": 12, "range_cm-1": [958, 1167], "kinetic_energy_percent": {"O": 48, "H": 32, "P": 20}}, {"branches": 2, "range_cm-1": [1573, 1602], "kinetic_energy_percent": {"H": 95}}, {"branches": 4, "range_cm-1": [2858, 2978], "kinetic_energy_percent": {"H": 93}}], "zero_point_energy_meV_per_atom": 137.8, "vibrational_free_energy_meV_per_atom": {"50 K": 138, "100 K": 137, "200 K": 131, "298 K": 120, "600 K": 61, "1000 K": -65}, "vibrational_entropy_J_per_K_mol_atoms": {"50 K": 0.6, "100 K": 2.8, "200 K": 8.1, "298 K": 13.0, "600 K": 24.6, "1000 K": 35.1}, "isochoric_heat_capacity_J_per_K_mol_atoms": {"50 K": 1.6, "100 K": 5.1, "200 K": 10.5, "298 K": 13.8, "600 K": 19.2, "1000 K": 21.9}, "isochoric_specific_heat_at_298_K_J_per_g_K": 0.737, "mean_on_site_force_constant_N_per_m": {"Fe": 273, "H": 208, "P": 983, "O": 379}, "rms_displacement_along_one_axis_at_298_K_Å": {"Fe": 0.075, "H": 0.145, "P": 0.07, "O": 0.092}, "rms_displacement_along_one_axis_at_0_K_Å": {"Fe": 0.041, "H": 0.125, "P": 0.04, "O": 0.059}, "rms_displacement_by_axis_at_298_K_Å": {"Fe": {"a": 0.073, "b": 0.075, "c": 0.071}, "H": {"a": 0.147, "b": 0.141, "c": 0.145}, "P": {"a": 0.063, "b": 0.067, "c": 0.07}, "O": {"a": 0.083, "b": 0.093, "c": 0.094}}}, "structure": {"cell": {"a": 6.66, "b": 7.822, "c": 7.408, "beta": 114.51}, "sites": [["Fe", "4c", 0.25, 0.25, 0], ["H", "8f", 0.0928, 0.0395, 0.7034], ["P", "4e", 0, 0.42, 0.25], ["O", "4e", 0, 0.8857, 0.25], ["O", "8f", 0.0281, 0.3091, 0.0924], ["O", "8f", 0.2075, 0.4657, 0.8458]], "relaxed_in": "r²SCAN+U (U = 2.5 eV on Fe)", "starting_structure": "a calculated one from the Materials Project"}, "ground_state": {"method": "r²SCAN+U", "program": "dft", "energy_above_hull_meV_per_atom": 0, "magnetic_order": "antiferromagnetic"}, "notes_on_the_results": {"notes": ["For the interpolation, each force constant, apart from the dipoles' part, which is summed by Ewald's method, is shared among its pair's periodic images, with weights that fall as the seventh power of their distance, and the shares are then adjusted to meet Born and Huang's conditions of rotational invariance and zero stress. That leaves the modes at the superlattice's own wavevectors as they were calculated.", "Calculated apart, the lowest mode is 39 cm⁻¹ at q = (0, 1/4, 0), where the interpolation gives 35.", "The zone's boundary is listed only where a wave doubles the cell. The softest mode there has 55% of its kinetic energy on O, 23% on Fe and 21% on P. O moves furthest.", "The forces are those of its calculated antiferromagnetic order at 0 K.", "The dispersion's lines are in the reciprocal axes of the conventional cell, and run from Γ up to the wave that doubles the primitive cell. A point with * is interpolated, which is least sure for the lowest branches, and can make a real mode imaginary, or an imaginary one real. At ζ = 0 the longitudinal modes have their shift for that direction."]}, "run_times": {"this_property": ["r²SCAN+U single point, 150 runs (spin-polarised): from 15 s (36 atoms, 64 k-points) to 3.4 min (144 atoms, 20 k-points) on 16 vCPUs (AMD EPYC), summing to 1.9 h.", "PBEsol+U single point, 2 runs (36 atoms, spin-polarised): 9 s (36 k-points) and 16 s (120 k-points) on 16 vCPUs (AMD EPYC).", "PBEsol+U relaxation (36 atoms, 36 k-points, spin-polarised, 8 steps): 18 s on 16 vCPUs (AMD EPYC).", "PBEsol+U single point with band energies, 3 runs (36 atoms, 120 k-points, spin-polarised): from 17 s (bands at 17 k-points) to 40 s (bands at 89 k-points) on 16 vCPUs (AMD EPYC), summing to 76 s.", "PBEsol+U DFPT permittivity and Born charges with their ground state (36 atoms, 48 k-points, further k-points of its own for the field's response, spin-polarised): 52 s on 16 vCPUs (AMD EPYC).", "phonopy, phonon spectrum and thermal properties from given force constants (18 atoms): 7 s on 4 vCPUs (AMD EPYC).", "phonopy, phonon spectrum and thermal properties from given force constants (18 atoms): 64 s on 1 vCPU (Intel Xeon).", "phonopy, phonon density of states from given force constants (18 atoms): 24 s on 1 vCPU (Intel Xeon).", "phonopy, phonon dispersion from given force constants (18 atoms): 1 s on 1 vCPU (Intel Xeon).", "Together these used 32 vCPU-hours."]}}